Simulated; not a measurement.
{"title": "Dissociative adsorption, on bare β-Ga₂O₃(010): SiMe₃(NMe₂) dissociates at its bond to NMe₂", "sort": "dissociative adsorption", "process": "Steps of this sort occur in an inhibitor's adsorption for area-selective deposition. These molecules and this surface are one of many combinations that were calculated for comparison, and need not be a working process.", "equation": "SiMe₃(NMe₂) → SiMe₃* + NMe₂*", "notation": "A star marks what is bound to the surface. Me is methyl and NMe₂ is dimethylamido.", "surface": "bare β-Ga₂O₃(010)", "molecules": ["SiMe₃(NMe₂), (dimethylamino)trimethylsilane (DMATMS)"], "series": [{"series": "on several surfaces: SiMe₃(NMe₂) dissociates at its bond to NMe₂", "what_changes": "the surface", "here": "bare β-Ga₂O₃(010)"}], "method": {"slab": "The slab was cut from the bulk crystal, with 6 planes, of which the lowest 2 are held. Its back is bare and relaxed. The cell has r²SCAN+rVV10's own lattice constants. For this record DFT relaxed all but the 40 held atoms of the slab's 120 (Ga₄₈O₇₂), in a periodic cell of 11.59 by 12.21 Å at 104° (1.37 nm²) that is 25 Å high.", "dft": "Plane-wave PAW DFT in our DFT code, with a cutoff of 540 eV (around which the plane waves fade out), the Γ point alone, Gaussian smearing of 0.01 eV and a dipole correction. Each gas is one molecule in a box, at the same cutoff. Structures were converged on r²SCAN+rVV10's own forces, to 0.03 eV/Å unless a doubt says otherwise, by our optimiser, in which a learned potential only chooses the next point. Each energy is then a single point with a search for lower electronic states, magnetic ones included. The values in HSE06-D3(BJ), rev-vdW-DF2, RPBE and ωB97M-V are such single points on r²SCAN+rVV10's structures, and not those methods' own minima or saddles. RPBE has no dispersion term, so can put a state that dispersion binds, as it does a large adsorbed molecule, far too high.", "search": "Paths were searched with the potential PET-MAD (PET-MAD-S 1.6, learned from r²SCAN without spin), with D3(BJ) added. From 8 choices of reacting atoms it relaxed 217 poses with the bonds half made, tried to climb from 32 of them to saddles, and drove the bonds from 20 other starts, and found 19 paths, repeats included. The choices were of these sorts: with the molecule's Si brought to an O atom bonded to two Ga, and its N to a Ga atom bonded to three O, across the bond between those; with the molecule's Si brought to an O atom bonded to two Ga, and its N to a Ga atom bonded to three O; with the molecule's Si brought to an O atom bonded to three Ga, and its N to a Ga atom bonded to three O, across the bond between those; with the molecule's Si brought to an O atom bonded to two Ga, and its N to a Ga atom bonded to four O; with the molecule's Si brought to an O atom bonded to two Ga, and its N to a Ga atom bonded to four O, across the bond between those; with the molecule's Si brought to an O atom bonded to three Ga, and its N to a Ga atom bonded to four O, across the bond between those. A second learned potential made 146 further searches for saddles and relaxed 200 poses of the adsorbed gas. 4 of the lowest paths were then tried in DFT. The record gives one that runs downhill from the gas if there is one, and otherwise the lowest, preferring those without side reactions. Each saddle has a negative curvature in DFT, and was followed down on both sides. A lower path, or another reaction altogether, may exist. Any barrier between the gas and the path's start wasn't searched for in DFT.", "zero_point_terms": "They are harmonic, from the vibrations of 12 atoms at and around the reacting bonds, with all the others held. Each is for r²SCAN+rVV10's own states, and needn't suit a method whose value is between others. None is given for a value whose free molecule isn't wholly among those atoms.", "warnings": "The optimiser's points go through the program's interface for dynamics, which can warn of a trajectory's energy whenever the search jumps to an unrelated structure. A real change of electronic state at a given structure shows against its single point, and is then listed as a doubt."}, "known_errors": ["This sort of step missed our check against measurements. Against 2 measured activation energies of water's and methanol's sticking on Si(001), with zero-point terms added, r²SCAN+rVV10 was off by 0.45 eV on average (123% of their mean size), and too low in each. On the same structures the error was 0.27 eV (74%) in HSE06-D3(BJ), 0.33 eV (92%) in rev-vdW-DF2, 0.15 eV (40%) in RPBE. An apparent activation energy of sticking is only a rough measure of the saddle's energy from the gas. No precursor was checked.", "In 97 random steps of this kind, searched with one potential, a second search with twice the tries found a path more than 0.1 eV lower, or one with no barrier, in 16, where barriers averaged 0.9 eV. Three slower ones hadn't ended, and neither search can find a mechanism that wasn't among its routes.", "On our structures, mostly of non-metals, VASP's single points repeated 133 of r²SCAN+rVV10's barriers to 0.008 eV on average (1% of their mean size), and 159 reaction energies to 0.012 eV (1%). A finer k-mesh moved such values by under 0.01 eV on average (under 1%), and by 0.17 eV at most.", "Energies are electronic ones, extrapolated to no smearing, with no zero-point, thermal or entropy terms and no spin–orbit coupling. They hold for this slab and coverage, and the slab's size wasn't varied for this case."], "reacting_bonds": {"site_and_mechanism": "with the molecule's Si brought to an O atom bonded to two Ga, and its N to a Ga atom bonded to three O, across the bond between those", "bonds_to_form": ["Si121–O111", "N135–Ga104"], "bonds_to_break": ["Si121–N135"], "bonds_free_to_break_or_stay": ["O111–Ga104"]}, "outcome": "One saddle was found on the path.", "values": [{"quantity": "barrier", "definition": "The energy of the saddle less that of the adsorbed complex. The path itself starts 0.05 eV above the latter, and no barrier between those two was calculated.", "eV": {"r²SCAN+rVV10": 0.67, "HSE06-D3(BJ)": 0.65, "rev-vdW-DF2": 0.76, "RPBE": 1.11, "ωB97M-V": 0.68}, "agreement": "The slab's 4 methods with dispersion span 0.11 eV, or 16% of r²SCAN+rVV10's value.", "zero_point_term_to_add_eV": {"r²SCAN+rVV10": -0.02}}, {"quantity": "saddle's energy from the gas", "definition": "The energy of the saddle less that of the reactants apart. It's negative where the saddle lies below the gas's level.", "eV": {"r²SCAN+rVV10": -1.41, "HSE06-D3(BJ)": -1.39, "rev-vdW-DF2": -1.0, "RPBE": 0.78, "ωB97M-V": -1.43}, "agreement": "The slab's 4 methods with dispersion agree on the sign, and span 0.43 eV, or 30% of r²SCAN+rVV10's value. RPBE, without dispersion, has the opposite sign to r²SCAN+rVV10."}, {"quantity": "reverse barrier", "definition": "The energy of the saddle less that of the path's end.", "eV": {"r²SCAN+rVV10": 2.08, "HSE06-D3(BJ)": 2.14, "rev-vdW-DF2": 2.01, "RPBE": 2.03, "ωB97M-V": 2.17}, "agreement": "The slab's 4 methods with dispersion span 0.16 eV, or 8% of r²SCAN+rVV10's value.", "zero_point_term_to_add_eV": {"r²SCAN+rVV10": -0.02}}, {"quantity": "adsorption energy", "definition": "The energy of the adsorbed complex less that of the reactants apart. It's negative where the gas binds, before it reacts. Only places near the reacting sites were searched.", "eV": {"r²SCAN+rVV10": -2.08, "HSE06-D3(BJ)": -2.04, "rev-vdW-DF2": -1.76, "RPBE": -0.33, "ωB97M-V": -2.11}, "agreement": "The slab's 4 methods with dispersion agree on the sign, and span 0.35 eV, or 17% of r²SCAN+rVV10's value. RPBE, without dispersion, has the same sign as r²SCAN+rVV10."}, {"quantity": "reaction energy", "definition": "The energy of the path's end less that of the reactants apart. It's negative where the step releases energy. The product is the minimum in which this path ends, and may not be the lowest.", "eV": {"r²SCAN+rVV10": -3.49, "HSE06-D3(BJ)": -3.53, "rev-vdW-DF2": -3.01, "RPBE": -1.25, "ωB97M-V": -3.6}, "agreement": "The slab's 4 methods with dispersion agree on the sign, and span 0.59 eV, or 17% of r²SCAN+rVV10's value. RPBE, without dispersion, has the same sign as r²SCAN+rVV10."}], "notes": ["A separate search over sites and conformers found no product of this equation alone that lies more than 0.05 eV below this path's.", "No rate is given, since the barrier or the vibrations that were calculated don't support one."], "states": {"about": "All of these are r²SCAN+rVV10's, unless a key names another method. An atom's number is its place in the cell, and a bonded neighbour is any atom within about 1.3 times the sum of the covalent radii, which at a saddle can be a mere contact. Energies count from the surface before the step, with any arriving gas far away. An imaginary wavenumber is from DFT's curvature along a direction that the optimiser's model gave, so its size is a lower limit. A slab's gap and edges are those of the whole thin slab at its k-points, surface states and underside included, so they aren't the material's own. Where a molecule has no bound empty level, its LUMO is a state of its box. The dipole is the whole cell's, and is positive where its positive end is on top.", "in_order": [{"state": "the surface before the step", "is": "a minimum", "lengths_Å": {"O111–Ga104": 1.73}, "bonded_neighbours_Å": {"Ga104": "O111 1.73, O116 1.79, O98 1.83", "O111": "Ga104 1.73, Ga85 1.85"}, "bader_charges_e": {"Ga104": 1.85, "O111": -1.24}, "gap_eV": {"r²SCAN+rVV10": 1.92, "HSE06-D3(BJ)": 3.11}, "band_edges_from_the_vacuum_eV": {"r²SCAN+rVV10": {"highest_filled": -6.41, "lowest_empty": -4.48}, "HSE06-D3(BJ)": {"highest_filled": -7.19, "lowest_empty": -4.08}}, "dipole_e_Å": 0.0}, {"state": "the arriving gas", "is": "a molecule of SiC₅H₁₅N", "lengths_Å": {"Si121–N135": 1.73}, "bonded_neighbours_Å": {"Si121": "N135 1.73, C126 1.87, C122 1.87, C130 1.88", "N135": "C136 1.45, C134 1.45, Si121 1.73"}, "bader_charges_e": {"Si121": 3.02, "N135": -1.51}, "homo_lumo_gap_eV": {"r²SCAN+rVV10": 4.76, "HSE06-D3(BJ)": 5.13}}, {"state": "the adsorbed complex", "is": "a minimum off the path, the lowest that was found with the gas whole, which may lie at another site", "energy_eV": -2.08, "lengths_Å": {"Si121–N135": 1.86, "N135–Ga104": 2.06, "Si121–Ga104": 3.15}, "bonded_neighbours_Å": {"Ga104": "O111 1.77, O116 1.85, O98 1.87, N135 2.06", "Si121": "C130 1.85, C122 1.86, C126 1.87, N135 1.86", "N135": "C136 1.49, C134 1.49, Si121 1.86, Ga104 2.06"}, "bader_charges_e": {"Ga104": 1.88, "Si121": 2.97, "N135": -1.44, "sum over the atoms from the gas": 0.2}, "gap_eV": {"r²SCAN+rVV10": 1.95, "HSE06-D3(BJ)": 3.13}, "dipole_e_Å": 0.94}, {"state": "the path's start", "is": "a minimum", "energy_eV": -2.03, "lengths_Å": {"Si121–O111": 3.0, "N135–Ga104": 2.08, "Si121–N135": 1.84, "O111–Ga104": 1.77}}, {"state": "the saddle", "is": "a saddle", "energy_eV": -1.41, "lengths_Å": {"Si121–O111": 1.79, "N135–Ga104": 1.89, "Si121–N135": 2.39, "O111–Ga104": 1.88}, "angles_deg": {"N135–Si121–O111": 77, "Ga104–O111–Si121": 107, "Si121–N135–Ga104": 87, "O111–Ga104–N135": 89}, "imaginary_wavenumber_per_cm": 124, "bonded_neighbours_Å": {"Ga104": "O116 1.84, O98 1.84, O111 1.88, N135 1.89", "O111": "Si121 1.79, Ga104 1.88, Ga85 1.99", "Si121": "O111 1.79, C130 1.90, C126 1.91, C122 1.91", "N135": "C134 1.47, C136 1.47, Ga104 1.89"}, "bader_charges_e": {"Ga104": 1.88, "O111": -1.48, "Si121": 2.95, "N135": -1.26, "sum over the atoms from the gas": 0.33}, "gap_eV": {"r²SCAN+rVV10": 1.98, "HSE06-D3(BJ)": 2.99}, "dipole_e_Å": 0.5}, {"state": "the path's end", "is": "a minimum", "energy_eV": -3.49, "lengths_Å": {"Si121–O111": 1.69, "N135–Ga104": 2.01, "Si121–N135": 4.15, "O111–Ga104": 1.93}, "bonded_neighbours_Å": {"Ga104": "O116 1.82, O98 1.85, O111 1.93, N135 2.01", "O111": "Si121 1.69, Ga104 1.93, Ga85 2.11", "Si121": "O111 1.69, C126 1.87, C130 1.87, C122 1.87", "N135": "C134 1.49, C136 1.49, Ga104 2.01, Ga102 2.03"}, "bader_charges_e": {"Ga104": 1.89, "O111": -1.5, "Si121": 3.04, "N135": -1.22, "sum over the atoms from the gas": 0.41}, "gap_eV": {"r²SCAN+rVV10": 1.95, "HSE06-D3(BJ)": 3.14}, "dipole_e_Å": 0.82, "other_bonds_since_the_reactants": "Ga102–N135 formed"}]}, "structures": {"about": "Positions in Å of the reacting groups and the atoms that hold them, with the vacuum along +z. The slab is periodic in its plane, so two bonded atoms may be printed a cell apart. The minima and saddles are r²SCAN+rVV10's.", "the path's start": "Ga85 1.61 9.96 12.27; O98 4.40 11.82 12.33; Ga102 7.25 13.40 13.36; Ga104 4.28 10.63 13.77; O111 2.71 9.83 13.72; O116 5.79 9.58 13.66; Si121 2.70 10.72 16.58; C122 2.30 8.91 16.56; H123 1.21 8.80 16.62; H124 2.61 8.42 15.64; H125 2.73 8.39 17.42; C126 2.80 11.28 18.36; H127 1.87 10.97 18.85; H128 2.87 12.37 18.47; H129 3.62 10.82 18.92; C130 1.43 11.82 15.76; H131 1.81 12.85 15.75; H132 0.48 11.83 16.31; H133 1.24 11.38 14.77; C134 4.81 12.42 16.10; N135 4.34 11.04 15.82; C136 5.32 10.09 16.43; H137 4.20 13.15 15.57; H138 5.84 12.53 15.76; H139 4.80 12.61 17.18; H140 5.00 9.06 16.27; H141 5.40 10.28 17.50; H142 6.30 10.22 15.96", "the saddle": "Ga85 1.63 9.98 12.39; O98 4.40 11.86 12.28; Ga102 7.25 13.37 13.39; Ga104 4.50 10.84 13.81; O111 2.81 10.04 13.98; O116 5.83 9.60 13.60; Si121 2.36 10.11 15.71; C122 1.56 8.37 15.75; H123 0.48 8.45 15.96; H124 1.73 7.77 14.85; H125 1.97 7.76 16.55; C126 2.76 10.05 17.58; H127 1.81 9.79 18.05; H128 3.11 10.98 18.02; H129 3.46 9.26 17.84; C130 1.22 11.62 15.66; H131 1.83 12.53 15.80; H132 0.47 11.65 16.45; H133 0.65 11.61 14.72; C134 4.48 12.58 16.21; N135 4.48 11.22 15.66; C136 5.49 10.42 16.38; H137 3.92 13.26 15.57; H138 5.50 12.97 16.27; H139 4.07 12.58 17.22; H140 5.39 9.36 16.16; H141 5.37 10.56 17.46; H142 6.51 10.72 16.11", "the path's end": "Ga85 1.63 10.04 12.34; O98 4.39 11.83 12.31; Ga102 6.98 12.94 13.76; Ga104 4.67 10.87 13.86; O111 2.90 10.12 14.02; O116 5.87 9.51 13.68; Si121 2.34 9.78 15.58; C122 1.42 8.16 15.81; H123 0.33 8.26 15.78; H124 1.76 7.36 15.13; H125 1.66 7.79 16.81; C126 3.85 9.55 16.65; H127 3.51 9.29 17.66; H128 4.45 10.45 16.75; H129 4.49 8.74 16.30; C130 1.40 11.28 16.17; H131 2.05 12.16 16.14; H132 1.06 11.17 17.21; H133 0.51 11.48 15.57; C134 5.16 12.90 16.00; N135 5.85 11.93 15.11; C136 6.82 11.15 15.93; H137 4.38 13.43 15.46; H138 5.89 13.63 16.38; H139 4.74 12.37 16.85; H140 7.35 10.43 15.32; H141 6.32 10.64 16.76; H142 7.54 11.85 16.36"}, "run_times": ["search for the step's paths with the learned potential PET-MAD and D3(BJ) (142 atoms): 5,869 s on 16 vCPUs (AMD EPYC).", "first guesses at the step's saddles with the learned potential PET-MAD and D3(BJ) (142 atoms): 570 s on 16 vCPUs (AMD EPYC).", "searches for saddles and their ends with a learned potential, and not DFT, 3 runs (142 atoms): 23 to 281 s each on one shared H100.", "turning groups about their bonds, with no energies: 3 s on 4 vCPUs (AMD EPYC).", "relaxations with a learned potential, and not DFT, 2 runs (142 atoms): 24 to 62 s each on one shared H100.", "checks of the proposed structures with the learned potential PET-MAD and D3(BJ), 2 runs (142 atoms): 13 to 160 s each on 8 vCPUs (AMD EPYC, Intel Xeon).", "r²SCAN+rVV10 relaxation in our DFT code, with the learned potential PET-MAD choosing the steps, 8 runs (120 to 142 atoms): 34 to 134 s each on 16 vCPUs (AMD EPYC, Intel Xeon).", "r²SCAN+rVV10 single point in our DFT code, with a search for lower electronic states, 11 runs (120 to 142 atoms): 54 to 93 s each on 16 vCPUs (AMD EPYC).", "r²SCAN+rVV10 relaxation of a molecule in our DFT code, with the learned potential PET-MAD choosing the steps (22 atoms): 37 s on 8 vCPUs (AMD EPYC).", "r²SCAN+rVV10 single point of a molecule in our DFT code, with a search for lower electronic states (22 atoms): 52 s on 8 vCPUs (AMD EPYC).", "r²SCAN+rVV10 search for saddles and their ends in our DFT code, with the learned potential PET-MAD choosing the steps (142 atoms): 1,010 s on 16 vCPUs (AMD EPYC).", "search for the lowest product with the learned potential PET-MAD and D3(BJ) (142 atoms): 563 s on 16 vCPUs (Intel Xeon).", "rev-vdW-DF2 single point of a molecule in our DFT code, with a search for lower electronic states (22 atoms): 30 s on 8 vCPUs (AMD EPYC).", "RPBE single point of a molecule in our DFT code, with a search for lower electronic states (22 atoms): 18 s on 8 vCPUs (AMD EPYC).", "HSE06-D3(BJ) single point of a molecule in our DFT code, with a search for lower electronic states (22 atoms): 15 s on one H200.", "ωB97M-V single point of a molecule in our DFT code, with a search for lower electronic states (22 atoms): 19 s on one H200.", "rev-vdW-DF2 single point in our DFT code, with a search for lower electronic states (120 atoms): 31 s on 16 vCPUs (AMD EPYC).", "RPBE single point in our DFT code, with a search for lower electronic states (120 atoms): 26 s on 16 vCPUs (AMD EPYC).", "HSE06-D3(BJ) single point in our DFT code, with a search for lower electronic states (120 atoms): 15 s on one H200.", "ωB97M-V single point in our DFT code, with a search for lower electronic states (120 atoms): 24 s on one H200.", "rev-vdW-DF2 single points on 3 structures in our DFT code, with a search for lower electronic states (142 atoms): 208 s on 16 vCPUs (AMD EPYC).", "RPBE single points on 3 structures in our DFT code, with a search for lower electronic states (142 atoms): 150 s on 16 vCPUs (AMD EPYC).", "HSE06-D3(BJ) single points on 3 structures in our DFT code, with a search for lower electronic states (142 atoms): 42 s on one H200.", "ωB97M-V single points on 3 structures in our DFT code, with a search for lower electronic states (142 atoms): 86 s on one H200.", "r²SCAN+rVV10 force constants by finite differences in our DFT code, 4 runs (120 to 142 atoms): 202 to 1,369 s each on 16 vCPUs (AMD EPYC, Intel Xeon).", "r²SCAN+rVV10 force constants by finite differences in our DFT code (22 atoms): 278 s on 8 vCPUs (AMD EPYC)."]}